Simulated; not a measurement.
{"formula": "K2ReH9", "space_group": "P-62m", "property": "relaxed structure and ground state", "method": {"name": "vdW-DF3-opt2", "program": "VASP 6.6.1", "in_general": "The crystal is relaxed with density functional theory in VASP, a plane-wave PAW code, using vdW-DF3-opt2, a nonlocal van der Waals functional, with spin. DFT starts from a learned potential's guess (PET-MAD or PET-OMat) where that lies near the starting structure, and from the starting structure too where the guess goes far. A few collinear magnetic orders are tried wherever a moment survives, and the relaxation keeps the starting symmetry unless such an order lowers it. All this is at 0 K, for perfectly ordered crystals, without zero-point energy, spin–orbit coupling or a Hubbard U. VASP gives the energies, forces and stresses, and our own optimiser moves the atoms and the cell, with the stress corrected for the finite cutoff."}, "structure": {"cell": {"a": 9.411, "c": 5.459}, "sites": [["K", "3f", 0.4076, 0, 0], ["K", "3g", 0.737, 0, 0.5], ["Re", "1a", 0, 0, 0], ["Re", "2d", "1/3", "2/3", 0.5], ["H", "3f", 0.8206, 0, 0], ["H", "6i", 0.1295, 0, 0.2192], ["H", "6k", 0.1405, 0.5057, 0.5], ["H", "12l", 0.22, 0.6898, 0.2737]], "relaxed_in": "vdW-DF3-opt2", "starting_structure": "a measured one from the Crystallography Open Database", "before_relaxation": {"space_group": "P-62m", "cell": {"a": 9.599, "c": 5.549}, "sites": [["K", "3f", 0.4124, 0, 0], ["K", "3g", 0.7373, 0, 0.5], ["Re", "1a", 0, 0, 0], ["Re", "2d", "1/3", "2/3", 0.5], ["H", "3f", 0.825, 0, 0], ["H", "6i", 0.1288, 0, 0.2077], ["H", "6k", 0.1442, 0.5127, 0.5], ["H", "12l", 0.2238, 0.6916, 0.2805]]}}, "values": {"volume_Å3_per_atom": 11.63, "density_g_per_cm3": 3.25, "formation_energy_eV_per_atom": -0.291, "band_gap_eV": 4.99, "least_direct_gap_eV": 5.09, "magnetic_order": "none"}, "measured": ["Measured at an unlisted temperature: a = 9.599 Å and c = 5.549 Å (Bronger et al., Zeitschrift für anorganische und allgemeine Chemie 625, 1143, 1999; COD 1520899). The relaxed volume is 5.4% smaller. In the measured cell, the relaxed fractional coordinates put every atom within 0.07 Å of its measured place."], "notes_on_the_results": {"notes": ["Relaxed K₂ReH₉: space group P-62m, 36 atoms in the primitive cell, 11.63 Å³ per atom, 3.25 g/cm³", "Neighbours: K1 has 14 H at 2.84 to 2.97 Å. K2 has 14 H at 2.63 to 3.06 Å. Re1 and Re2 have 9 H at 1.69 to 1.72 Å [ReH₉ tricapped trigonal prism]. H1 has 1 Re at 1.69 Å and 2 K at 2.84 Å. H2 and H4 have 1 Re at 1.71 to 1.72 Å and 3 K at 2.63 to 2.95 Å. H3 has 1 Re at 1.69 Å and 4 K (2 at 2.97, 1 at 3.03 and 1 at 3.06 Å). The shortest K–Re distance is 3.52 Å.", "Formation energy: −0.291 eV per atom, from bcc K (space group Im-3m), hcp Re (space group P6_3/mmc) and H₂ molecules.", "Magnetism: no moments survive from a start with parallel spins.", "Band gap (vdW-DF3-opt2): 4.99 eV, indirect, from H to K. The least direct gap is 5.09 eV, at H."]}, "run_times": {"this_calculation": ["The learned potential PET-MAD, first guess at the structure, which DFT may not use (36 atoms): 11 s on 4 vCPUs (AMD EPYC).", "VASP, vdW-DF3-opt2 single point, 2 runs (36 atoms): 1.8 min (16 k-points, spin-polarised, light settings) and 2.0 min (96 k-points) on 32 vCPUs (Intel Xeon).", "The learned potential PET-OMat, finite-difference Hessian to precondition DFT's relaxation (36 atoms): 12 s on 4 vCPUs (AMD EPYC).", "VASP, vdW-DF3-opt2 relaxation (36 atoms, 16 k-points, 4 steps): 3.6 min on 32 vCPUs (Intel Xeon).", "VASP, vdW-DF3-opt2 single point with band energies (36 atoms, 45 k-points, bands at 71 k-points): 3.5 min on 32 vCPUs (Intel Xeon).", "Together these used 5.9 vCPU-hours."]}}